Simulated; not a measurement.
{"material": "W(110) on HfO₂(001) (baddeleyite structure)", "family": "metal films on oxides and halides", "design": {"metal": "W(110)", "substrate": "HfO2(001)"}, "interface": "W(110) on HfO₂(001) (baddeleyite structure)", "metal_structure": "bcc", "model": "A clean film on a clean face, at 0 K. It is strained to a common cell with at least six of its atoms to a layer, and never to a smaller one or a multiple of that, even where the two lattices match, so it usually meets the face at many different sites. The work of adhesion is the work to part them, or twice the metal's surface energy if that is less. The contact angle follows from it by the Young–Dupré equation.", "method": "r²SCAN+rVV10 with PAW at 450 eV, in the DFT code. The learned potential PET-MAD searched for the face's reconstruction and the film's placing, and DFT relaxed the lowest that it found, with the ceramic's lower half held and the film's outer layers rigid. There is no dipole correction. Each material's crystal and surface energy, and an insulator's band edges, were calculated once beforehand, and aren't among this design's timed runs.", "check_against_measurements": {"summary": "The work of adhesion was compared with published wetting, mostly read at second hand (Harding 1970, Ogino 1973, Li 1992, Gladkikh 2015, and others). Nearly all is of liquid drops, whose works were divided by 0.78, the median ratio of the liquids' measured tensions to the calculated surface energies. On 46 pairs, changes were 0.73 J/m² off, against 0.84 for predicting none, but changes of substrate alone were no better than predicting none, and Fe, Co and Ni on silica came out about 1 J/m² too low. So the least change is supported only for a change of metal. A single contact angle, fitted to all pairs, does better, at 0.60. Pairs that reacted in the laboratory were left out, though some are allowed here, such as Ti on MgO. The angle was not scored, and the height and the barrier are unchecked. Three pairs that were found later, on Y₂O₃ and BaTiO₃, were missed by 0.4 to 0.6 J/m², and leave those figures nearly as they are. Only 16 of the listed crystals were compared, so the rest are unchecked, as are films of Sb, Bi and compounds.", "properties": {"work of adhesion": {"bar": "missed, with an error in a change of 0.73 J/m² where at most 0.45 was allowed, and 73% of signs right where 80% were needed", "least_change_taken_as_resolved": "0.8 J/m²"}}, "failed": {"a work of adhesion's change between two substrates": "an error in a change of 0.68 J/m², against a bar of 0.45 and 0.60 for predicting no change"}}, "work_of_adhesion_J_per_m2": 2.19, "work_to_part_J_per_m2": 2.19, "work_to_part_before_sides_relax_J_per_m2": 3.07, "work_to_part_by_PET_MAD_J_per_m2": 1.51, "contact_angle_degrees": 116, "metal_surface_energy_J_per_m2": 3.91, "ceramic_surface_energy_mean_of_both_faces_J_per_m2": 2.01, "first_layer_above_highest_ceramic_atom_angstrom": 1.47, "first_layer_to_nearest_ceramic_atom": {"W–O": {"least_angstrom": 2.07, "mean_angstrom": 2.28}, "W–Hf": {"least_angstrom": 2.78, "mean_angstrom": 3.11}}, "in_the_top_angstrom_of_a_cell_of_the_bare_face": "2 O and 1 Hf", "area_angstrom2": 79.2, "film_principal_strains": [0.0303, -0.0111], "angle_as_laid_between_film_shortest_in_plane_bond_and_face_shortest_repeat_degrees": 9.6, "k_mesh": [5, 2, 1], "electron_barrier_with_HSE06_edges_eV": 1.53, "ceramic_HSE06_gap_on_its_mesh_eV": 5.71, "barrier_range_over_the_middle_atoms_eV": 0.6, "barrier_definition": "The bulk's HSE06 conduction edge, lined up on the electrostatic potential at the slab's middle atoms, less the slab's r²SCAN+rVV10 Fermi level. The range is the span of those atoms' line-ups. That span is between single sites of a thin, relaxed slab, and isn't the mean's error. In 173 test designs the innermost atoms alone moved the mean by at most about 0.25 eV.", "bulk_HSE06_and_r2SCAN_edges_seconds_on_16_CPUs": 60, "crystals": ["HfO₂ is indexed in P21/c, with a = 5.092 Å, b = 5.184 Å, c = 5.259 Å, β = 99.3°, as DFT relaxed it."], "structure_relaxed_by_PET_MAD": {"cell_angstrom": [[0.0, 5.184, 0.0], [-15.277, 0.0, 0.0], [0.0, 0.0, 29.335]], "elements": ["O", "O", "O", "O", "O", "O", "Hf", "Hf", "Hf", "Hf", "Hf", "Hf", "O", "O", "O", "O", "O", "O", "O", "O", "O", "O", "O", "O", "Hf", "Hf", "Hf", "Hf", "Hf", "Hf", "O", "O", "O", "O", "O", "O", "O", "O", "O", "O", "O", "O", "Hf", "Hf", "Hf", "Hf", "Hf", "Hf", "O", "O", "O", "O", "O", "O", "O", "O", "O", "O", "O", "O", "Hf", "Hf", "Hf", "Hf", "Hf", "Hf", "O", "O", "O", "O", "O", "O", "W", "W", "W", "W", "W", "W", "W", "W", "W", "W", "W", "W", "W", "W", "W", "W", "W", "W", "W", "W", "W", "W", "W", "W", "W", "W", "W", "W", "W", "W", "W", "W", "W", "W", "W", "W", "W", "W", "W", "W", "W", "W", "W", "W"], "positions_angstrom": [[-8.697, 1.514, 5.5], [-3.605, 1.514, 5.5], [-13.789, 1.514, 5.5], [-6.39, 4.166, 5.854], [-1.298, 4.166, 5.854], [-11.482, 4.166, 5.854], [-9.917, 0.239, 6.414], [-4.824, 0.239, 6.414], [-15.009, 0.239, 6.414], [-7.562, 2.762, 6.657], [-2.47, 2.762, 6.657], [-12.654, 2.762, 6.657], [-6.056, 1.546, 7.155], [-0.964, 1.546, 7.155], [-11.149, 1.546, 7.155], [-9.146, 3.871, 7.583], [-4.054, 3.871, 7.583], [-14.238, 3.871, 7.583], [-8.776, 1.202, 8.057], [-3.684, 1.202, 8.057], [-13.869, 1.202, 8.057], [-6.828, 3.508, 8.587], [-1.736, 3.508, 8.587], [-11.92, 3.508, 8.587], [-5.155, 2.372, 8.974], [-0.063, 2.372, 8.974], [-10.248, 2.372, 8.974], [-8.012, 4.947, 9.362], [-2.92, 4.947, 9.362], [-13.104, 4.947, 9.362], [-6.357, 0.927, 9.732], [-1.264, 0.927, 9.732], [-11.449, 0.927, 9.732], [-9.597, 3.844, 10.377], [-4.505, 3.844, 10.377], [-14.69, 3.844, 10.377], [-9.126, 1.322, 10.711], [-4.021, 1.306, 10.689], [-14.21, 1.317, 10.682], [-7.228, 4.215, 11.22], [-2.125, 4.194, 11.238], [-12.342, 4.25, 11.235], [-5.603, 0.203, 11.583], [-0.489, 0.2, 11.598], [-10.71, 0.238, 11.604], [-8.496, 2.848, 12.01], [-3.337, 2.783, 11.994], [-13.534, 2.806, 12.002], [-6.842, 1.597, 12.455], [-1.743, 1.533, 12.525], [-11.848, 1.683, 12.441], [-9.957, 4.028, 12.974], [-4.861, 3.904, 12.917], [-15.105, 3.889, 13.007], [-9.504, 1.455, 13.455], [-4.442, 1.286, 13.368], [-14.633, 1.289, 13.308], [-7.571, 3.665, 13.817], [-2.525, 3.506, 13.88], [-12.7, 3.634, 13.816], [-6.003, 2.459, 14.182], [-0.879, 2.39, 14.286], [-11.125, 2.512, 14.336], [-8.697, 5.137, 14.584], [-3.675, 4.968, 14.559], [-13.924, 4.999, 14.592], [-6.974, 1.018, 15.262], [-2.017, 0.891, 15.303], [-12.377, 1.043, 15.008], [-5.205, 3.897, 15.438], [-15.626, 4.072, 15.657], [-10.23, 4.112, 15.532], [-12.923, 6.429, 17.025], [-11.559, 4.013, 17.205], [-10.133, 6.833, 17.344], [-15.738, 6.004, 16.966], [-14.251, 3.543, 17.214], [-18.431, 5.744, 17.192], [-17.054, 3.318, 17.22], [-21.29, 5.073, 17.038], [-19.77, 8.002, 17.182], [-24.128, 4.403, 17.276], [-22.776, 7.28, 17.162], [-12.245, 7.836, 19.398], [-10.876, 5.477, 19.396], [-9.463, 3.116, 19.435], [-14.988, 7.368, 19.357], [-13.637, 5.03, 19.352], [-17.747, 6.957, 19.393], [-16.387, 4.583, 19.354], [-20.557, 6.477, 19.314], [-19.176, 4.142, 19.367], [-23.303, 5.958, 19.386], [-21.934, 3.629, 19.314], [-12.919, 6.449, 21.6], [-11.53, 4.093, 21.6], [-10.141, 6.92, 21.6], [-15.696, 5.978, 21.6], [-14.308, 3.621, 21.6], [-18.474, 5.506, 21.6], [-17.085, 3.15, 21.6], [-21.252, 5.035, 21.6], [-19.863, 7.863, 21.6], [-24.029, 4.564, 21.6], [-22.64, 7.391, 21.6], [-12.224, 7.863, 23.835], [-10.836, 5.506, 23.835], [-9.447, 3.15, 23.835], [-15.002, 7.391, 23.835], [-13.613, 5.035, 23.835], [-17.78, 6.92, 23.835], [-16.391, 4.564, 23.835], [-20.557, 6.449, 23.835], [-19.168, 4.093, 23.835], [-23.335, 5.978, 23.835], [-21.946, 3.621, 23.835]]}, "structure_relaxed_by_DFT": {"cell_angstrom": [[0.0, 5.184, 0.0], [-15.277, 0.0, 0.0], [0.0, 0.0, 29.335]], "elements": ["O", "O", "O", "O", "O", "O", "Hf", "Hf", "Hf", "Hf", "Hf", "Hf", "O", "O", "O", "O", "O", "O", "O", "O", "O", "O", "O", "O", "Hf", "Hf", "Hf", "Hf", "Hf", "Hf", "O", "O", "O", "O", "O", "O", "O", "O", "O", "O", "O", "O", "Hf", "Hf", "Hf", "Hf", "Hf", "Hf", "O", "O", "O", "O", "O", "O", "O", "O", "O", "O", "O", "O", "Hf", "Hf", "Hf", "Hf", "Hf", "Hf", "O", "O", "O", "O", "O", "O", "W", "W", "W", "W", "W", "W", "W", "W", "W", "W", "W", "W", "W", "W", "W", "W", "W", "W", "W", "W", "W", "W", "W", "W", "W", "W", "W", "W", "W", "W", "W", "W", "W", "W", "W", "W", "W", "W", "W", "W", "W", "W", "W", "W"], "positions_angstrom": [[-8.697, 1.514, 5.5], [-3.605, 1.514, 5.5], [-13.789, 1.514, 5.5], [-6.39, 4.166, 5.854], [-1.298, 4.166, 5.854], [-11.482, 4.166, 5.854], [-9.917, 0.239, 6.414], [-4.824, 0.239, 6.414], [-15.009, 0.239, 6.414], [-7.562, 2.762, 6.657], [-2.47, 2.762, 6.657], [-12.654, 2.762, 6.657], [-6.056, 1.546, 7.155], [-0.964, 1.546, 7.155], [-11.149, 1.546, 7.155], [-9.146, 3.871, 7.583], [-4.054, 3.871, 7.583], [-14.238, 3.871, 7.583], [-8.776, 1.202, 8.057], [-3.684, 1.202, 8.057], [-13.869, 1.202, 8.057], [-6.828, 3.508, 8.587], [-1.736, 3.508, 8.587], [-11.92, 3.508, 8.587], [-5.155, 2.372, 8.974], [-0.063, 2.372, 8.974], [-10.248, 2.372, 8.974], [-8.012, 4.947, 9.362], [-2.92, 4.947, 9.362], [-13.104, 4.947, 9.362], [-6.357, 0.927, 9.732], [-1.264, 0.927, 9.732], [-11.449, 0.927, 9.732], [-9.597, 3.844, 10.377], [-4.505, 3.844, 10.377], [-14.69, 3.844, 10.377], [-9.13, 1.321, 10.684], [-4.027, 1.308, 10.659], [-14.215, 1.323, 10.665], [-7.222, 4.211, 11.19], [-2.125, 4.198, 11.219], [-12.342, 4.255, 11.218], [-5.604, 0.208, 11.598], [-0.487, 0.206, 11.616], [-10.711, 0.251, 11.624], [-8.488, 2.849, 12.017], [-3.329, 2.778, 12.001], [-13.521, 2.808, 12.026], [-6.86, 1.581, 12.438], [-1.753, 1.524, 12.494], [-11.863, 1.678, 12.419], [-9.944, 4.04, 12.952], [-4.854, 3.918, 12.892], [-15.095, 3.913, 12.994], [-9.52, 1.465, 13.416], [-4.458, 1.3, 13.314], [-14.648, 1.308, 13.295], [-7.548, 3.679, 13.77], [-2.52, 3.501, 13.858], [-12.674, 3.656, 13.798], [-5.995, 2.468, 14.186], [-0.887, 2.393, 14.319], [-11.084, 2.539, 14.373], [-8.683, 5.153, 14.547], [-3.654, 4.988, 14.511], [-13.92, 5.008, 14.558], [-6.964, 1.018, 15.212], [-2.021, 0.88, 15.212], [-12.431, 1.096, 14.966], [-5.182, 3.903, 15.395], [-15.617, 4.105, 15.643], [-10.257, 4.202, 15.465], [-12.884, 6.457, 16.979], [-11.549, 4.056, 17.157], [-10.125, 6.859, 17.283], [-15.729, 5.994, 16.944], [-14.233, 3.551, 17.168], [-18.442, 5.763, 17.139], [-17.053, 3.295, 17.182], [-21.302, 5.085, 16.986], [-19.774, 8.019, 17.128], [-24.108, 4.412, 17.219], [-22.774, 7.305, 17.099], [-12.249, 7.847, 19.335], [-10.873, 5.48, 19.336], [-9.45, 3.123, 19.358], [-14.985, 7.386, 19.287], [-13.633, 5.041, 19.277], [-17.759, 6.963, 19.324], [-16.387, 4.598, 19.299], [-20.559, 6.477, 19.257], [-19.182, 4.148, 19.293], [-23.298, 5.966, 19.314], [-21.937, 3.632, 19.26], [-12.916, 6.454, 21.53], [-11.527, 4.097, 21.53], [-10.138, 6.925, 21.53], [-15.693, 5.982, 21.53], [-14.304, 3.626, 21.53], [-18.471, 5.511, 21.53], [-17.082, 3.155, 21.53], [-21.249, 5.04, 21.53], [-19.86, 7.867, 21.53], [-24.026, 4.569, 21.53], [-22.637, 7.396, 21.53], [-12.221, 7.867, 23.766], [-10.832, 5.511, 23.766], [-9.444, 3.155, 23.766], [-14.999, 7.396, 23.766], [-13.61, 5.04, 23.766], [-17.776, 6.925, 23.766], [-16.388, 4.569, 23.766], [-20.554, 6.454, 23.766], [-19.165, 4.097, 23.766], [-23.332, 5.982, 23.766], [-21.943, 3.626, 23.766]]}, "run_times": ["search of a film's placings with PET-MAD (116 atoms): 131 s on 16 vCPUs (AMD EPYC).", "r²SCAN+rVV10 relaxation of a slab, 5 runs (44 to 116 atoms): 49 to 504 s each on 16 vCPUs (AMD EPYC, Intel Xeon).", "r²SCAN+rVV10 levels of a slab (116 atoms): 93 s on 16 vCPUs (AMD EPYC)."]}